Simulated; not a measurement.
{"formula": "C12H12N2O2S", "space_group": "P-1", "property": "Bader charges", "method": {"name": "r²SCAN+rVV10, with Bader's analysis of the density", "program": "our DFT code", "known_error": "In our tests on over 100 crystals, our DFT code's and VASP's mean charges of an element differed by 0.01 e in the median, and by about 0.3 e at most, in perchlorates, where our DFT code's match a calculation with all the electrons."}, "notes": ["Sites are numbered by element in the order of the structure's list, and are given only where an element's atoms differ by 0.05 e or more.", "A Bader charge is not an oxidation state: in a salt it's usually smaller, and in an alloy it also counts how the atoms share the space.", "Our own script averages the atoms' charges, and gives any maximum of the density on a bond between two like atoms of a non-metal or metalloid to those atoms.", "The remaining notes are on the crystal's structure and ground state.", "In a crystal of molecules, the gap in r²SCAN+rVV10 was typically 35 to 45% narrower than by G₀W₀ in our tests."], "caution": "The crystal's structure or ground state is in some doubt; see the notes after the results.", "values": {"mean_charges_e": {"C": 0.32, "H": 0.11, "O": -1.23, "N": -1.31, "S": -0.1}, "charges_of_unlike_sites_e": {"C1": 1.68, "C2": 0.02, "C3": 0.51, "C4": -0.02, "C5": -0.27, "C6": -0.01, "C7": 0.32, "C8": 0.02, "C9": 1.02, "C10": 0.6, "C11": -0.02, "C12": -0.03, "H1": 0.58, "H2": 0.03, "H3": 0.2, "H4": 0.08, "H5": 0.05, "H6": 0.02, "H7": 0.07, "H8": 0.03, "H9": 0.04, "H10": 0.08, "H11": 0.08, "H12": 0.09}, "mean_basin_volumes_Å3": {"C": 8.9, "H": 6.0, "O": 17.4, "N": 13.1, "S": 28.9}}, "structure": {"cell": {"a": 7.189, "b": 8.528, "c": 9.811, "alpha": 103.95, "beta": 91.05, "gamma": 110.19}, "sites": [["C", "2i", 0.0348, 0.1892, 0.3255], ["C", "2i", 0.1575, 0.34, 0.4432], ["C", "2i", 0.1998, 0.296, 0.5643], ["C", "2i", 0.1872, 0.3687, 0.9109], ["C", "2i", 0.2256, 0.5168, 0.4409], ["C", "2i", 0.2934, 0.0241, 0.0551], ["C", "2i", 0.3371, 0.3504, 0.8072], ["C", "2i", 0.3395, 0.6393, 0.5697], ["C", "2i", 0.3825, 0.585, 0.6876], ["C", "2i", 0.4292, 0.1398, 0.184], ["C", "2i", 0.4691, 0.071, 0.2933], ["C", "2i", 0.4159, 0.8189, 0.5852], ["H", "2i", 0.0388, 0.3504, 0.2178], ["H", "2i", 0.0364, 0.284, 0.8641], ["H", "2i", 0.142, 0.1617, 0.5673], ["H", "2i", 0.1397, 0.0118, 0.0731], ["H", "2i", 0.2229, 0.3317, 1.0042], ["H", "2i", 0.1931, 0.5022, 0.9443], ["H", "2i", 0.3201, 0.2149, 0.7672], ["H", "2i", 0.2984, 0.8941, 0.0309], ["H", "2i", 0.3273, 0.0761, 0.9637], ["H", "2i", 0.4062, 0.9323, 0.2804], ["H", "2i", 0.4893, 0.4258, 0.855], ["H", "2i", 0.3802, 0.8659, 0.4987], ["O", "2i", 0.0196, 0.7797, 0.7917], ["O", "2i", 0.0153, 0.9595, 0.6648], ["N", "2i", 0.3075, 0.4101, 0.6816], ["N", "2i", 0.5057, 0.3086, 0.1934], ["S", "2i", 0.1815, 0.5879, 0.3008]], "relaxed_in": "r²SCAN+rVV10", "starting_structure": "a measured one from the Crystallography Open Database"}, "ground_state": {"method": "r²SCAN+rVV10", "program": "our DFT code", "energy_above_hull_meV_per_atom": 172, "magnetic_order": "none"}, "notes_on_the_results": {"notes": ["The remaining notes are on the crystal's structure and ground state.", "The crystal's relaxation moved far from the starting structure.", "Its volume ends 8% smaller than in the measured structure from which it began. The calculation leaves out thermal and zero-point expansion."]}, "run_times": {"this_property": ["Our DFT code, r²SCAN+rVV10 single point with Bader charges (58 atoms, 72 k-points): 33 s on 16 vCPUs (AMD EPYC)."]}}